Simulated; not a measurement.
{"formula": "K3SmNb2O8", "space_group": "P-3m1", "property": "band gap", "method": {"name": "HSE06, without phonons or spin–orbit coupling", "program": "our DFT code"}, "notes": ["Real 4f levels can lie within the gap, and absorb light below it.", "The remaining notes are on the crystal's structure and ground state.", "Sm is calculated as trivalent, with its 4f electrons held in the core, so their moment and levels are left out. Its PAW file is pslibrary's, regenerated with an added f projector that was set by agreement with VASP.", "Sm's empty 4f level may really lie below the conduction band, and narrow the gap."], "structure": {"cell": {"a": 6.174, "c": 7.654}, "sites": [["K", "1a", 0, 0, 0], ["K", "2d", "1/3", "2/3", 0.3355], ["Sm", "1b", 0, 0, 0.5], ["Nb", "2d", "1/3", "2/3", 0.7775], ["O", "2d", "1/3", "2/3", 0.0116], ["O", "6i", 0.1716, 0.8284, 0.6846]], "relaxed_in": "r²SCAN", "starting_structure": "a calculated one from the Alexandria database"}, "values": {"band_gap_eV": 5.89, "gap_type": "indirect", "valence_top_at": "M", "conduction_bottom_at": "Γ", "least_direct_gap_eV": 5.94, "least_direct_gap_at": "Γ"}, "ground_state": {"method": "r²SCAN", "program": "our DFT code", "energy_above_hull_meV_per_atom": 39, "band_gap_eV": 4.84, "magnetic_order_without_4f_moments": "none"}, "notes_on_the_results": {"on_the_method": {"known_error": "In our tests on 35 oxides of early transition metals to which it gave over 4 eV, HSE06's gap was always wider than the measured one, mostly an edge of absorption, by 1.0 eV on average."}}, "run_times": {"this_property": ["Our DFT code, HSE06 single point with band energies (14 atoms, 18 k-points, bands at 2 k-points): 35 s on 16 vCPUs (Intel Xeon)."]}}